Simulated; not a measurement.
{"material": "amorphous Bi₆₁Zr₃₁Ba₈ oxide", "nominal_atomic_percent": {"Ba": 3.06, "Bi": 23.33, "O": 61.76, "Zr": 11.85}, "how_its_cells_were_made": "The learned potential PET-MAD-S 1.6 cooled 6 melts of about 101 atoms (starting temperature 4000 to 4400 K) at 87 to 96 K/ps, with its pressure corrected to DFT's, to 45% of their starting temperature, and then to 300 K in a few ps. VASP, in r²SCAN+rVV10 without spin, then relaxed each glass's atoms and volume at 0 K. Springs kept the hot anions from pairing. So fast a quench leaves more disorder than a real glass has, and the composition may really crystallise or unmix.", "cell": "Number 3 of 6. One cell's values scatter about the glass's.", "atoms_in_the_cell": {"Ba": 3, "Bi": 24, "O": 63, "Zr": 12}, "structure": {"method": "A learned potential's quench, last relaxed in r²SCAN+rVV10 by our DFT code.", "cubic_cell_side_angstrom": 11.746, "positions_angstrom": {"Ba": [[9.14, 4.72, 7.85], [10.36, 9.44, 8.48], [3.37, 6.99, 3.84]], "Bi": [[0.05, 1.03, 10.23], [2.22, 9.59, 9.84], [0.86, 0.82, 3.4], [5.91, 8.88, 1.73], [9.18, 2.9, 3.98], [7.93, 8.52, 5.78], [1.7, 6.97, 7.37], [10.76, 1.03, 7.01], [3.02, 11.3, 1.16], [11.34, 9.74, 0.72], [3.04, 2.98, 11.69], [6.99, 1.64, 6.72], [8.82, 11.19, 4.0], [6.52, 5.06, 5.36], [5.99, 5.09, 1.72], [10.64, 6.17, 5.06], [0.39, 4.25, 2.42], [5.98, 9.38, 9.64], [11.68, 9.47, 4.93], [6.27, 1.44, 1.3], [5.18, 10.92, 4.36], [8.56, 7.54, 10.94], [0.31, 6.41, 11.18], [2.45, 0.44, 6.57]], "O": [[4.77, 3.25, 1.96], [4.57, 6.82, 1.45], [9.17, 5.69, 0.87], [1.53, 6.0, 5.5], [1.64, 10.76, 2.69], [6.18, 7.27, 5.4], [10.16, 1.13, 4.47], [4.34, 9.3, 3.13], [1.72, 2.52, 9.99], [11.34, 3.8, 4.34], [2.07, 1.46, 1.37], [6.37, 3.86, 8.16], [6.71, 1.75, 10.18], [6.4, 11.4, 9.06], [8.11, 9.59, 10.05], [0.23, 8.35, 6.69], [4.4, 3.12, 9.72], [6.78, 10.28, 3.19], [7.35, 3.31, 0.55], [0.08, 8.56, 10.58], [10.96, 2.49, 8.74], [2.36, 4.5, 7.93], [2.9, 1.16, 4.59], [10.22, 2.82, 1.68], [4.85, 5.48, 6.75], [9.28, 0.18, 8.48], [1.19, 2.09, 6.72], [1.49, 10.87, 11.38], [3.44, 3.46, 5.8], [8.95, 7.11, 6.84], [11.62, 4.42, 7.01], [4.19, 1.19, 11.45], [5.07, 4.95, 3.87], [3.34, 8.16, 6.37], [2.19, 3.85, 3.63], [10.8, 11.52, 2.15], [4.97, 0.88, 3.13], [3.43, 8.69, 11.32], [7.28, 0.04, 5.34], [0.75, 11.41, 5.39], [0.06, 6.03, 9.15], [6.53, 7.51, 11.19], [5.24, 4.97, 11.36], [8.82, 5.52, 4.02], [7.78, 11.67, 0.39], [9.76, 8.08, 4.14], [4.46, 7.18, 9.1], [8.72, 2.76, 6.2], [5.92, 2.73, 5.17], [4.37, 1.61, 7.58], [3.73, 11.03, 9.39], [10.03, 10.29, 5.93], [11.34, 6.21, 2.92], [0.4, 11.59, 8.47], [2.36, 5.87, 10.99], [10.24, 11.09, 11.28], [11.26, 4.21, 10.92], [9.38, 8.44, 0.97], [8.13, 1.22, 2.64], [6.47, 8.75, 7.66], [8.28, 4.66, 10.17], [9.39, 1.81, 11.0], [7.17, 7.42, 2.58]], "Zr": [[1.46, 3.92, 5.72], [9.5, 0.85, 1.08], [9.1, 6.95, 2.49], [6.45, 3.74, 10.22], [0.6, 3.99, 8.92], [9.4, 3.85, 11.69], [4.16, 2.77, 3.95], [4.82, 0.95, 9.48], [4.14, 6.77, 11.12], [8.18, 0.13, 10.1], [4.24, 3.71, 7.69], [4.97, 7.44, 7.16]]}}, "density": {"method": "The volume that VASP's r²SCAN+rVV10 gave after the learned potential's quench.", "known_error": "It was 4% from the measured density (root mean square) in 45 oxide glasses and dense films.", "g_per_cm3": 7.72}, "thermal_conductivity": {"method": "Calculated by the harmonic theory of Allen and Feldman, in r²SCAN+rVV10 without spin, by our plane-wave PAW DFT code. That relaxed the cell's atoms again at its volume, to 0.003 eV/Å, and found its force constants by perturbation theory, at 500 eV and Γ. They were interpolated to 4×4×4 wavevectors, with the long-ranged forces of the Born charges. A mode's diffusivity sums its couplings to the others by the heat flux, and we gave that sum's delta function a Gaussian's standard deviation of 0.84 meV, which is four spacings of the lower half of the modes. The modes have Bose–Einstein statistics, and the structure is frozen at every temperature. Anharmonicity, the long free paths of sound waves, any electrons' heat and a film's interfaces are left out.", "known_error": "It usually reads low, and it failed its check on films. For about 55 bulk oxide glasses at room temperature, it gave a median 0.8 of the measured value, and 0.65 to 1.1 for eight in ten. About a quarter of those were measured as diffusivities, which we multiplied by our own heat capacities. For 19 oxide and nitride films the median was 0.8 too, but that range was 0.5 to 1.6, and it predicted the changes between one laboratory's films no better than assuming none. In–Zn and In–Ga–Zn oxides read 0.45 to 0.75, and no oxide of Hf or Zr could be checked. Other temperatures are nearly unchecked, and the cold values can be much lower still, as Si₃N₄'s was at 100 K.", "at_300_k_w_per_m_k": 0.623, "along_x_y_and_z_at_300_k_w_per_m_k": [0.639, 0.624, 0.606], "by_temperature_w_per_m_k": {"100 K": 0.332, "150 K": 0.449, "200 K": 0.531, "250 K": 0.586, "300 K": 0.623, "400 K": 0.667, "500 K": 0.691, "600 K": 0.704}}, "dielectric_response": {"method": "Perturbation theory in r²SCAN+rVV10 by our DFT code, on a shifted 2×2×2 mesh, with the ions' part from the harmonic modes at Γ. One soft mode can dominate that part in a cell.", "known_error": "These weren't themselves checked against measurements. In 356 oxide cells both constants were a median 2% above those of a method in VASP, whose static constant erred by about 25% against measured oxides. That one was 1.6 to 1.8 times too high for five of nine films with much La or Zr, and only 0.4 to 0.6 of the four highest measured constants, those of Nb₂O₅, SrTa₂O₆, LaLuO₃ and a bismuth borate.", "electronic_dielectric_constant": 5.17, "static_dielectric_constant": 30.8, "mean_born_charges_e": {"Ba": 2.93, "Bi": 4.04, "O": -2.67, "Zr": 5.23}}, "run_times": ["r²SCAN+rVV10 relaxation, perturbation theory with a field and Allen–Feldman sums in our DFT code (102 atoms): 879 s on 16 vCPUs (AMD EPYC)."]}